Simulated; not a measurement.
{"formula": "Ca11Fe2N10", "space_group": "Cm", "property": "band gap and magnetic moments under pressure", "method": {"name": "r²SCAN, from cells of slightly less and more volume with the shape and atoms relaxed, at 0 K", "program": "dft", "known_error": "In our tests of r²SCAN on nine mostly stiff crystals without moments, the gap's dE/d ln V was on average 1.0 eV from the measured one and its dE/dP 7 meV per GPa, though a soft crystal's error per GPa can be many times that, and those tests say nothing of a magnet's slopes."}, "notes": ["The remaining notes are on the crystal's structure and ground state.", "r²SCAN can choose the wrong magnetic order, or give one to a crystal that really has none."], "caution": "The crystal's structure or ground state is in some doubt; see the notes after the results.", "values": {"gap_slope_with_pressure_meV_per_GPa": -68.9, "gap_slope_with_log_volume_eV": 3.97, "least_direct_gap_slope_with_log_volume_eV": 3.97, "log_moment_slope_with_log_volume": 0.24, "hydrostatic_bulk_modulus_GPa": 57.6}, "structure": {"cell": {"a": 6.299, "b": 10.379, "c": 12.312, "beta": 94.23}, "sites": [["Ca", "2a", 0, 0, 0], ["Ca", "2a", -0.201, 0, 0.6349], ["Ca", "2a", 0.2263, 0, 0.256], ["Ca", "4b", 0.2058, 0.2082, 0.5021], ["Ca", "4b", 0.3261, 0.3067, 0.2484], ["Ca", "4b", 0.4046, 0.1952, 1.0167], ["Ca", "4b", 0.2531, 0.1994, 0.7562], ["Fe", "2a", 0.6388, 0, 0.3856], ["Fe", "2a", 0.5814, 0, 0.8781], ["N", "2a", 0.3119, 0, 0.8886], ["N", "2a", 0.9039, 0, 0.3644], ["N", "4b", 0.1147, 0.1661, 0.1318], ["N", "4b", -0.0391, 0.1978, 0.6321], ["N", "4b", 0.2128, 0.3578, 0.9023], ["N", "4b", 0.5015, 0.1433, 0.3692]], "relaxed_in": "r²SCAN", "starting_structure": "a calculated one from the Materials Project"}, "ground_state": {"method": "r²SCAN", "program": "dft", "energy_above_hull_meV_per_atom": 38, "band_gap_eV": 0.81, "magnetic_order": "ferrimagnetic", "kind_of_order_is_decided_in_this_method": false}, "notes_on_the_results": {"notes": ["With 2% less and more volume (steps of 0.02 in ln V), and the shape and atoms relaxed, in the same magnetic order, the pressure changes by +1.18 and −1.12 GPa, which is a bulk modulus of 57.6 GPa. Each 1% of volume changes a by 0.35%, b by 0.39% and c by 0.24%, and the angles too.", "The r²SCAN gap changes by −78 meV when squeezed and by +81 meV when stretched, so dE/d ln V is 3.97 eV and dE/dP is −68.9 meV per GPa.", "The gap stays direct, so the least direct gap has nearly the same slope.", "The integral of the spin density's size, which is 0.21 μB per atom, changes by −0.48% when squeezed and by +0.48% when stretched, so d ln m/d ln V is 0.24.", "The remaining notes are on the crystal's structure and ground state.", "The crystal's relaxation moved far from the starting structure.", "The magnetic order is undecided, since the lowest states are too close to rank with confidence. Its opposed Fe moments are equal, as in an antiferromagnet, and it counts as ferrimagnetic only because no symmetry relates their sites.", "The gap depends on the order: in r²SCAN and on the same k-points, another state, with a net moment of 4.0 μB per formula unit, has a gap that is 0.06 eV narrower.", "Without a U, the gap in r²SCAN of a compound with moments on an open d shell can be several times too narrow."]}, "run_times": {"this_property": ["r²SCAN relaxation in a fixed cell, 7 runs (23 atoms, 108 k-points, spin-polarised): from 65 s (5 steps) to 4.4 min (6 steps) on 16 vCPUs, summing to 17 min.", "r²SCAN single point with band energies, 3 runs (23 atoms, 108 k-points, spin-polarised): from 28 s to 78 s (both of those: bands at 33 k-points) on 16 vCPUs, summing to 3.0 min.", "Together these used 5.3 vCPU-hours."]}}